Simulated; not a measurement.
{"formula": "CsCN3O6", "space_group": "P2_1/c", "property": "relaxed structure and formation energy", "method": {"name": "r²SCAN", "program": "dft", "known_error": "On oxides and halides in our tests, it missed measured formation enthalpies by 0.07 eV per atom and volumes by 1% on average. Its competing phases and elements may have used any of our builds. Put on one zero, their energies agreed within 0.13 meV per atom in nine of ten, but about one magnetic run in fifty ended in another state."}, "notes": ["A learned potential took the relaxation's first steps, and DFT finished it. No distortion of lower symmetry was looked for, except any that an order of spins or orbitals brings, so the crystal may be unstable against one.", "The hull is built from a list of measured and predicted phases of these elements, in the same method. Most of those were relaxed by a learned potential and then loosely by DFT, which in a few left the potential's cell as it was.", "A label such as N1 counts that element's sites, in the structure's order.", "The formation energy is relative to bcc Cs, graphite, N₂ molecules and O₂ molecules.", "Our list of phases has no other structure of this formula, so none was compared.", "The gap in r²SCAN is typically 20 to 30% too narrow, by our tests."], "structure": {"cell": {"a": 8.147, "b": 8.396, "c": 11.494, "beta": 124.97}, "sites": [["Cs", "4e", 0.1216, 0.1204, 0.3842], ["C", "4e", 0.4, 0.6006, 0.6213], ["N", "4e", 0.2766, 0.5173, 0.6522], ["N", "4e", 0.3178, 0.7207, 0.519], ["N", "4e", 0.4021, 0.0487, 0.8107], ["O", "4e", 0.1332, 0.7394, 0.4463], ["O", "4e", 0.1526, 0.5926, 0.6586], ["O", "4e", 0.301, 0.1275, 0.1714], ["O", "4e", 0.3101, 0.0731, 0.865], ["O", "4e", 0.3242, 0.5204, 0.1951], ["O", "4e", 0.4289, 0.6958, 1.0034]], "relaxed_in": "r²SCAN", "before_relaxation": {"source": "a measured one from the Crystallography Open Database", "space_group": "P2_1/c", "cell": {"a": 8.102, "b": 8.33, "c": 11.45, "beta": 125.1}, "sites": [["Cs", "4e", 0.1206, 0.1202, 0.3857], ["C", "4e", 0.4039, 0.6018, 0.6216], ["N", "4e", 0.2781, 0.518, 0.6527], ["N", "4e", 0.3193, 0.7202, 0.5179], ["N", "4e", 0.3988, 0.0499, 0.809], ["O", "4e", 0.1331, 0.7379, 0.4453], ["O", "4e", 0.1617, 0.595, 0.6666], ["O", "4e", 0.2939, 0.1284, 0.1643], ["O", "4e", 0.3016, 0.0754, 0.8595], ["O", "4e", 0.3228, 0.5235, 0.1936], ["O", "4e", 0.4284, 0.6958, 0.9995]]}}, "values": {"formation_energy_eV_per_atom": -0.413, "energy_above_hull_meV_per_atom": 473, "cohesive_energy_eV_per_atom": 4.02, "band_gap_eV": 2.56, "gap_is_direct": true, "least_direct_gap_eV": 2.56, "density_g_per_cm3": 2.92, "volume_Å3_per_atom": 14.64, "magnetic_order": "none", "dimensions_of_bonding": 3, "is_polar": false, "nearest_neighbours_Å": {"N–O": 1.23, "C–N": 1.39, "Cs–O": 3.07}, "neighbours": {"Cs": "13 O at 3.07 to 3.76 Å [1 more O at 4.41 Å]", "C": "3 N (1 at 1.39, 1 at 1.40 and 1 at 1.43 Å)", "N1, N2 and N3": "2 O at 1.23 to 1.24 Å (122 to 123° apart) and 1 C at 1.39 to 1.43 Å", "O1": "1 N at 1.24 Å and 3 Cs (2 at 3.27 and 1 at 3.76 Å)", "O2, O3, O5 and O6": "1 N at 1.23 to 1.24 Å and 2 Cs at 3.13 to 3.50 Å", "O4": "1 N at 1.24 Å and 2 Cs at 3.07 and 3.42 Å"}, "shortest_distances_of_other_pairs_Å": {"Cs–N": 3.66}, "lowest_mixture_of_other_formulas": [{"formula": "CsNO3", "space_group": "P3_1", "share_of_atoms": 0.455, "formation_energy_eV_per_atom": -1.072}, {"formula": "CO2", "space_group": "Pa-3", "share_of_atoms": 0.273, "formation_energy_eV_per_atom": -1.365, "structure_is_from": "the Materials Project"}, {"formula": "N2", "space_group": "Pa-3", "share_of_atoms": 0.136, "formation_energy_eV_per_atom": -0.016, "structure_is_from": "the Materials Project"}, {"formula": "N2O4", "space_group": "Im-3", "share_of_atoms": 0.136, "formation_energy_eV_per_atom": -0.176, "structure_is_from": "the Materials Project"}], "energy_above_that_mixture_meV_per_atom": 473}, "measured": ["Measured at 163 K: a = 8.102 Å, b = 8.330 Å, c = 11.450 Å and β = 125.10° (Bryan et al., Acta Crystallographica C, 1998; COD 2007589). The relaxed volume is 1.9% larger. In the measured cell, the relaxed fractional coordinates put every atom within 0.08 Å of its measured place.", "Measured: volume 14.37 Å³/atom (163 K, diffraction)."], "notes_on_the_results": {"notes": ["The relaxed crystal is itself among the listed phases, and the Materials Project or the COD lists a sample in its space group.", "No moments survive from a start with parallel spins.", "The band gap is direct, at a point near k = (0.44, 0.01, −0.17). The valence bands are as high at a point near k = (0.47, 0.29, −0.25), to within 0.01 eV. The conduction bands are as low at the zone-boundary point k = (0.5, 0, 0), to within 0.01 eV. Here k is in the reciprocal axes of the conventional cell."]}, "run_times": {"relaxation_and_ground_state": ["The learned potential PET-MAD, first guess at the structure, which DFT may not use (44 atoms): 15 s on 4 vCPUs (AMD EPYC).", "r²SCAN single point, 2 runs (44 atoms): 14 s (18 k-points, spin-polarised) and 19 s (60 k-points) on 16 vCPUs (AMD EPYC).", "r²SCAN relaxation (44 atoms, 18 k-points, 7 steps): 17 s on 16 vCPUs (AMD EPYC).", "r²SCAN single point with band energies, 2 runs (44 atoms, 3×3×3 k-mesh): 24 s (bands at 48 k-points) and 26 s (bands at 50 k-points) on 16 vCPUs (AMD EPYC).", "Together these used 28 vCPU-minutes."]}}